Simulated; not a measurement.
{"formula": "C22H34N2Ni2O20", "space_group": "P-1", "property": "orbital make-up of the electronic states", "method": {"name": "r²SCAN+rVV10, with Löwdin's projections of the states", "program": "our DFT code", "known_error": "In our tests on 61 crystals, our DFT code and VASP agreed within 0.05 eV on a centre and 1 point on a share nine times in ten, but another choice of orbitals often changes a share by 10 to 60% of itself, and typically moves a centre by 0.1 eV, or by 0.3 for an early metal's d and 0.7 for a metal's p."}, "notes": ["Our DFT code projects the states on free atoms' orbitals, made orthogonal by Löwdin's method, and our own script averages over energy, so counts and shares are approximate.", "A shell's centre is the mean energy of the middle 80% of its filled states, over all its element's atoms, and its marks are the means around their 10% and 90% points. Its count includes its share of the bonds, so a formally empty shell has one too.", "Energies are from the valence-band top, and states are counted down to −12 eV. A shell may have gaps between its marks, so its centre is a mean and needn't be a level. Weight in a distant band can pull a mark far out, and the centre too.", "The shares of the highest filled and the lowest empty state are means over any states that are degenerate with them. Those within 0.3 eV can differ, since a flatter band nearby can outweigh that state.", "The rest of the states lies in shells that aren't named, such as most elements' outer s, or in no orbital, as between the atoms. Most metals' empty p shells aren't projected on, so their neighbours' counts and shares take in part of that weight.", "The remaining notes are on the crystal's structure and ground state.", "Without a U, the gap in r²SCAN+rVV10 of a compound with moments on an open d shell can be several times too narrow.", "r²SCAN+rVV10 can choose the wrong magnetic order, or give one to a crystal that really has none."], "caution": "Some of these results are doubtful; see the notes after them.", "values": {"filled_shells": {"N 2p": {"electrons_per_atom": 3.4, "centre_eV": -7.47, "lower_mark_eV": -10.1, "upper_mark_eV": -3.8}, "H 1s": {"electrons_per_atom": 0.5, "centre_eV": -6.77, "lower_mark_eV": -9.8, "upper_mark_eV": -3.9}, "Ni 3d": {"electrons_per_atom": 8.3, "centre_eV": -1.11, "lower_mark_eV": -4.2, "upper_mark_eV": -0.1}, "C 2p": {"electrons_per_atom": 2.5, "centre_eV": -5.54, "lower_mark_eV": -10.0, "upper_mark_eV": -1.7}, "O 2p": {"electrons_per_atom": 4.9, "centre_eV": -4.05, "lower_mark_eV": -8.1, "upper_mark_eV": -1.3}}, "shares_within_0.3_eV_of_the_valence_band_top_percent": {"Ni 3d": 72, "O 2p": 24, "C 2p": 2, "the rest": 2}, "shares_within_0.3_eV_of_the_conduction_band_bottom_percent": {"C 2p": 78, "O 2p": 16, "Ni 3d": 1, "H 1s": 1, "the rest": 4}, "shares_of_the_highest_filled_state_percent": {"Ni 3d": 84, "O 2p": 14, "C 2p": 1, "the rest": 1}, "shares_of_the_lowest_empty_state_percent": {"C 2p": 79, "O 2p": 15, "H 1s": 1, "the rest": 4}}, "structure": {"cell": {"a": 6.998, "b": 10.421, "c": 10.348, "alpha": 111.05, "beta": 90.03, "gamma": 102.02}, "sites": [["N", "2i", 0.0189, 0.0199, 0.6446], ["H", "2i", 0.0397, 1.0042, 0.2723], ["H", "2i", 0.0863, 0.1899, 0.4899], ["H", "2i", 0.0827, 0.3224, 0.8307], ["H", "2i", 0.1375, 0.8209, 0.328], ["H", "2i", 0.1556, 0.0907, 0.6798], ["H", "2i", 0.1589, 0.8092, 0.7971], ["H", "2i", 0.1605, 0.8508, 0.5782], ["H", "2i", 0.2618, 0.4083, 0.3343], ["H", "2i", 0.2638, 0.9947, 0.4333], ["H", "2i", 0.2639, 0.1453, 0.1793], ["H", "2i", 0.2893, 0.9668, 0.8357], ["H", "2i", 0.3221, -0.0058, 0.1455], ["H", "2i", 0.3152, 0.3998, 0.4769], ["H", "2i", 0.3301, 0.7637, 0.9405], ["H", "2i", 0.4069, 0.5601, 0.2234], ["H", "2i", 0.4365, 0.2687, 0.5899], ["H", "2i", 0.4314, 0.6343, 0.4766], ["Ni", "1a", 0, 0, 0], ["Ni", "1g", 0, 0.5, 0.5], ["C", "2i", 0.0516, 0.8889, 0.5354], ["C", "2i", 0.1227, 0.9188, 0.4091], ["C", "2i", 0.1181, 0.5296, 0.7323], ["C", "2i", 0.1642, 0.4218, 0.9042], ["C", "2i", 0.1962, 0.5416, 0.8702], ["C", "2i", 0.2033, 0.2967, 0.064], ["C", "2i", 0.2367, 0.4282, 0.0319], ["C", "2i", 0.3012, 0.6697, 0.9657], ["C", "2i", 0.344, 0.5561, 0.1261], ["C", "2i", 0.3761, 0.6774, 0.0938], ["C", "2i", 0.4945, 0.1867, 0.8115], ["O", "2i", 0.0225, 0.4118, 0.648], ["O", "2i", 0.1034, 0.1854, 0.9734], ["O", "2i", 0.1463, 0.6361, 0.6957], ["O", "2i", 0.1588, 0.9098, 0.8405], ["O", "2i", 0.2123, 0.0425, 0.1577], ["O", "2i", 0.2611, 0.4593, 0.436], ["O", "2i", 0.278, 0.3036, 0.1783], ["O", "2i", 0.391, 0.1889, 0.7126], ["O", "2i", 0.4462, 0.2952, 0.508], ["O", "2i", 0.4916, 0.0778, 0.8391]], "relaxed_in": "r²SCAN+rVV10", "starting_structure": "a measured one from the Crystallography Open Database"}, "ground_state": {"method": "r²SCAN+rVV10", "program": "our DFT code", "energy_above_hull_meV_per_atom": 106, "magnetic_order": "ferrimagnetic", "kind_of_order_is_decided_in_this_method": false}, "notes_on_the_results": {"notes": ["What a shell has below the lowest energy that is counted, as in the 2s bands of N, O and F, is left out, so its count can be short. That limit may run through a band here, so the marks and centres of N 2p and C 2p may depend on it.", "The remaining notes are on the crystal's structure and ground state.", "The magnetic order is undecided, since the lowest states are too close to rank with confidence."]}, "run_times": {"this_property": ["Our DFT code, r²SCAN+rVV10 single point with density of states (80 atoms, 36 k-points, 288-point k-mesh for the density of states, spin-polarised): 7.1 min on 16 vCPUs (AMD EPYC)."]}}